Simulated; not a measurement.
{"formula": "NbVIr2Ge2", "space_group": "Pm", "property": "band gap", "method": {"name": "HSE06, without phonons or spin–orbit coupling, but for the values that name the coupling", "program": "dft", "known_error": "In our tests on nine compounds of Pd, Pt or Ir without moments, none an oxide, fluoride or chloride, HSE06 missed the measured gap by 0.3 eV on average, either way."}, "notes": ["In our tests on eight semiconductors of Ru or Ir, HSE06's gaps were 0.3 eV wider than measured on average, and r²SCAN's were the nearer in six.", "HSE06's band edges were sought on its k-mesh, at points where the ground state's bands lie at or near their edges, and where its own levels pointed to a narrower gap. So a place that symmetry doesn't fix is usually taken from those bands, and is only rough.", "The change that spin–orbit coupling makes to the gap is from HSE06 made self-consistent with it.", "Coordinates of k are in the reciprocal axes of the conventional cell."], "structure": {"cell": {"a": 8.336, "b": 4.171, "c": 12.502, "beta": 109.47}, "sites": [["Nb", "1a", 0, 0, 0], ["Nb", "1a", 0.2512, 0, 0.4968], ["Nb", "1a", 0.5024, 0, 0.9991], ["Nb", "1b", 0.1236, 0.5, 0.7464], ["V", "1a", 0.7473, 0, 0.4949], ["V", "1b", 0.3773, 0.5, 0.2491], ["V", "1b", 0.6254, 0.5, 0.7448], ["V", "1b", 0.8752, 0.5, 0.2501], ["Ir", "1a", 0.1871, 0, 0.8737], ["Ir", "1a", 0.4414, 0, 0.37], ["Ir", "1a", 0.6869, 0, 0.8681], ["Ir", "1a", 0.9324, 0, 0.3719], ["Ir", "1b", 0.0647, 0.5, 0.1296], ["Ir", "1b", 0.3194, 0.5, 0.6236], ["Ir", "1b", 0.567, 0.5, 0.1282], ["Ir", "1b", 0.8055, 0.5, 0.6177], ["Ge", "1a", 0.1261, 0, 0.2509], ["Ge", "1a", 0.3778, 0, 0.7477], ["Ge", "1a", 0.6268, 0, 0.2489], ["Ge", "1a", 0.8699, 0, 0.7425], ["Ge", "1b", 0.2524, 0.5, 0.003], ["Ge", "1b", 0.5008, 0.5, 0.4935], ["Ge", "1b", 0.7508, 0.5, 0.9976], ["Ge", "1b", 0.9964, 0.5, 0.4958]], "relaxed_in": "r²SCAN", "starting_structure": "a calculated one from the Open Quantum Materials Database"}, "values": {"band_gap_eV": 1.15, "gap_type": "indirect", "valence_top_at": "zone-boundary point k = (0, 0, 0.5)", "conduction_bottom_at": "zone-boundary point k = (0, 0.5, 0.5)", "least_direct_gap_eV": 1.35, "least_direct_gap_at": "near k = (0, 0, 0.27)", "band_gap_with_spin_orbit_eV": 1.13, "least_direct_gap_with_spin_orbit_eV": 1.32}, "ground_state": {"method": "r²SCAN", "program": "dft", "energy_above_hull_meV_per_atom": 13, "band_gap_eV": 0.53, "band_gap_with_spin_orbit_eV": 0.51, "magnetic_order": "none"}, "run_times": {"this_property": ["HSE06 single point with band energies (24 atoms, 50 k-points, bands at 9 k-points): 1.8 min on 32 vCPUs (AMD EPYC).", "HSE06 single point with band energies (24 atoms, 12 k-points, bands at 3 k-points): 36 s on 16 vCPUs (AMD EPYC).", "HSE06+SOC single point with band energies (24 atoms, 12 k-points, bands at 3 k-points): 3.9 min on 32 vCPUs (AMD EPYC).", "Together these used 3.2 vCPU-hours."]}}